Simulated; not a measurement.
{"title": "the first reaction of H₂O₂ near the Si–Ge back bond of (*Ge)₂(*GeH)SiH, on Si₀.₅Ge₀.₅(100)-(2×1), with one H on each dimer atom, at site 4", "sort": "an etchant's first reaction at a bond", "process": "chemical etching, by neutral molecules or atoms in a vacuum, with no ions, light or solvent", "equation": "the surface + H₂O₂(g) → H₂O (near the surface, with no covalent bond to it) + O (on a further Si48 and a further Si55), with the surface's Si48–Si55 parted", "notation": "A star marks an atom that is bound to the rest of the solid, a dot a dangling bond, and (g) one molecule or atom in the gas.", "surface": "Si₀.₅Ge₀.₅(100)-(2×1), with one H on each dimer atom.", "molecules": ["H₂O₂, hydrogen peroxide"], "method": {"slab": "The slab was cut from the bulk crystal, with 7 atomic layers and an H-capped back. The lowest 2 layers and their H are held. For this record DFT relaxed all but the 32 held atoms of the slab's 80 (Ge₂₈Si₂₈H₂₄), in a periodic cell of 11.07 by 11.07 Å at 90° (1.22 nm²) that is 25 Å high. The cell's sides and the held atoms' places were set beforehand, with our DFT code, another plane-wave PAW code.", "dft": "Plane-wave PAW DFT in VASP 6.6.1, with a cutoff of 500 eV, a 2×2 mesh of k-points shifted from Γ by 0.5 and 0.5 of a step, Gaussian smearing of 0.01 eV and a dipole correction. Each gas is one molecule in a box, at the same cutoff. The PAW datasets are VASP's Ge_GW, Ge_d, H_GW, O_GW_new and Si, whose projectors are applied in real space on slabs. Of an element's two, the one with the d shell as valence is for its atoms in the bonds that the search named, those that leave, those bound to N, O or F before the step, and a gas's. Structures were converged on r²SCAN+rVV10's own forces, to 0.03 eV/Å unless a doubt says otherwise, by our optimiser, in which a learned potential only chooses the next point. Each energy is then a single point from a fresh start, with its total moment held at a whole number. Where a closed shell on a slab had orbitals that polarise easily, or a narrow gap, a start with opposed moments was tried too, and a triplet if that won, if the gap was narrow or, in r²SCAN+rVV10, if one atom had filled and empty levels close together. A molecule with a small gap was tried at other total moments. Other methods began from r²SCAN+rVV10's moments, and on a slab kept an open shell's total. The lowest state is given, and that search can miss a lower one. The values in HSE06-D3(BJ), rev-vdW-DF2 and RPBE are such single points on r²SCAN+rVV10's structures, and not those methods' own minima or saddles. RPBE has no dispersion term, so can put a state that dispersion binds, as it does a large adsorbed molecule, far too high. Short launches in RPBE start each run, seed its spins, and print the charges of r²SCAN+rVV10's orbitals, which they then hold still. Their energies and forces, of which VASP can warn, aren't used. HSE06's exact exchange is on VASP's coarser grid (PRECFOCK = Fast), which by an estimate puts about 1% of such cases off by 0.02 to 0.05 eV, or over 10% of a small value.", "search": "Paths were searched with the potential PET-MAD (PET-MAD-S 1.6, learned from r²SCAN without spin), with D3(BJ) added. From 5 choices of reacting atoms it relaxed 112 poses with the bonds half made, tried to climb from 16 of them to saddles, and drove the bonds from 10 other starts, and found 14 paths, repeats included. The choices were of these sorts: end on; side on. 6 of the lowest paths were then tried in DFT. The record gives one that runs downhill from the gas if there is one, and otherwise the lowest, preferring those without side reactions. Each saddle has a negative curvature in DFT, and was followed down on both sides. A lower path, or another reaction altogether, may exist. Any barrier between the gas and the path's start wasn't searched for in DFT. Beside those counts, a second search from 40 new starts, with another learned potential, offered DFT no further path. Paths that begin after some other reaction were refused.", "zero_point_terms": "They are harmonic, from the vibrations of 14 atoms at and around the reacting bonds, with all the others held. DFT's are from central differences of 0.03 Å, which soften the turning of an X–H, so that a free H₂'s or HF's reads up to about 200i cm⁻¹. "}, "known_errors": ["Where 17 saddles from the same search were set against experiments, mostly for small molecules on silicon and metals, r²SCAN+rVV10's energy from the gas was off by 0.38 eV on average (70% of their mean size), and too low in 16. Against seven measured activation energies of eliminations from silanes, halodisilanes and germanes in the gas, r²SCAN+rVV10 with zero-point terms was off by 0.18 eV on average (8%), and missed our mark on the changes between like reactions (0.28 eV off, or about 100% of their mean size). On those molecules ωB97M-V (7%) and CCSD(T) (5%) met our marks. The highest step of one atom's removal didn't predict the measured activation energies of eight whole etches of Si and SiO₂, and missed our mark. Three of those, all by halogens or their atoms, had a stage for which no path to a stable product was found, and the other five were off by 0.8 eV on average (about 80%). These checks, and any counts of repeated searches, are from calculations in our DFT code, another code. The quickest 26 of 28 steps that were searched afresh in both codes had the same sort of outcome, though in one a search found only a part of the path. Their r²SCAN+rVV10 barriers and other energies differed by a mean 0.018 eV (under 2%), and by at most 0.05 eV but for two reaction energies (0.13 and 0.28 eV), whose searches probably found different products. The other 2 weren't compared.", "In a random 44 steps with a whole barrier, a harder search from another seed moved that by a mean 0.04 eV (3%), and lowered no highest saddle by over 0.05 eV, but in two it found only a barrier 0.3 or 0.5 eV (5 or 48%) higher. Of eight with a partial or stray path, it lowered one by 1.05 eV (75% of those barriers' mean). Of 11 with no barrier, it gave a saddle in one. ", "Energies are electronic ones, extrapolated to no smearing, with no zero-point, thermal or entropy terms and no spin–orbit coupling. They hold for this slab and coverage, and the slab's size wasn't varied for this case.", "Only this bond was searched, so the etchant may react more easily at another. "], "doubts": ["The alloy is one random arrangement, with each layer half Ge and every dimer Si–Ge, whereas Ge gathers at a real face.", "Some of these results are doubtful; see the notes after them."], "reacting_bonds": {"mechanism_searched": "A search for the cleavage of just this bond found no path from the whole etchant and surface. So this one asked only for one O–O bond's parting beside it, and the equation tells what followed.", "how_the_search_began": "side on", "bonds_to_break": ["O81–O82"], "pairs_that_the_search_drew_together": ["Si53–O81", "Ge45–O82"], "bonds_free_to_break_or_stay": ["Si53–Ge45"]}, "outcome": "One saddle was found on the path.", "values": [{"quantity": "barrier", "definition": "The energy of the saddle less that of the path's start.", "eV": {"r²SCAN+rVV10": 0.7, "HSE06-D3(BJ)": 1.13, "rev-vdW-DF2": 0.55, "RPBE": 0.82}, "agreement": "The slab's 3 methods with dispersion span 0.58 eV, or 83% of r²SCAN+rVV10's value.", "zero_point_term_to_add_eV": {"r²SCAN+rVV10": -0.05}}, {"quantity": "saddle's energy from the gas", "definition": "The energy of the saddle less that of the reactants apart. It's negative where the saddle lies below the gas's level.", "eV": {"r²SCAN+rVV10": 0.39, "HSE06-D3(BJ)": 0.85, "rev-vdW-DF2": 0.27, "RPBE": 0.95}, "agreement": "The slab's 3 methods with dispersion agree on the sign, and span 0.58 eV, or 149% of r²SCAN+rVV10's value. RPBE, without dispersion, has the same sign as r²SCAN+rVV10.", "zero_point_term_to_add_eV": {"r²SCAN+rVV10": -0.02}}, {"quantity": "reverse barrier", "definition": "The energy of the saddle less that of the path's end.", "eV": {"r²SCAN+rVV10": 5.4, "HSE06-D3(BJ)": 5.69, "rev-vdW-DF2": 4.93, "RPBE": 4.94}, "agreement": "The slab's 3 methods with dispersion span 0.76 eV, or 14% of r²SCAN+rVV10's value.", "zero_point_term_to_add_eV": {"r²SCAN+rVV10": -0.05}}, {"quantity": "largest rise", "definition": "Each method's own largest rise from one state to a later one, between the reactants and the products, among the states that it calculated. In r²SCAN+rVV10 it's from the path's start to the saddle.", "eV": {"r²SCAN+rVV10": 0.7, "HSE06-D3(BJ)": 1.13, "rev-vdW-DF2": 0.55, "RPBE": 0.95}, "agreement": "The slab's 3 methods with dispersion span 0.58 eV, or 83% of r²SCAN+rVV10's value.", "zero_point_term_to_add_eV": {"r²SCAN+rVV10": -0.05}}, {"quantity": "adsorption energy", "definition": "The energy of the path's start less that of the reactants apart. It's negative where the gas binds, before it reacts. Only places near the reacting sites were searched.", "eV": {"r²SCAN+rVV10": -0.31, "HSE06-D3(BJ)": -0.28, "rev-vdW-DF2": -0.28, "RPBE": 0.13}, "agreement": "The slab's 3 methods with dispersion agree on the sign, and span 0.03 eV, or 10% of r²SCAN+rVV10's value. RPBE, without dispersion, has the opposite sign to r²SCAN+rVV10.", "zero_point_term_to_add_eV": {"r²SCAN+rVV10": 0.03}}, {"quantity": "reaction energy", "definition": "The energy of the path's end less that of the reactants apart. It's negative where the step releases energy. The product is the minimum in which this path ends, and may not be the lowest.", "eV": {"r²SCAN+rVV10": -5.01, "HSE06-D3(BJ)": -4.84, "rev-vdW-DF2": -4.66, "RPBE": -3.99}, "agreement": "The slab's 3 methods with dispersion agree on the sign, and span 0.35 eV, or 7% of r²SCAN+rVV10's value. RPBE, without dispersion, has the same sign as r²SCAN+rVV10.", "zero_point_term_to_add_eV": {"r²SCAN+rVV10": 0.03}}], "rate_constants": {"about": "log₁₀ of rates in s⁻¹ over one saddle at one site, by harmonic transition-state theory. Each takes its method's energies, and r²SCAN+rVV10's quantum vibrations of the atoms that the zero-point terms cover, with those under 50 cm⁻¹ raised to that. The spread is that of the methods with dispersion. It isn't the whole error, since tunnelling, other paths, anharmonic motion and the other atoms' entropy are left out. None is given where a barrier is too low for the theory, or from a molecule that the method binds by under 3kT. They haven't been checked against measurements, and aren't rates of growth or etching.", "tables": [{"of": "From the gas over the saddle. It's for a free site and an ideal gas at 1 Torr, and holds while adsorbed molecules mostly desorb again. None is given where they would mostly fill the site. ", "rates": [{"celsius": 25, "log10_per_second": {"r²SCAN+rVV10": -4.8, "HSE06-D3(BJ)": -12.6, "rev-vdW-DF2": -2.8, "RPBE": -14.3}, "spread_in_decades": 9.8}, {"celsius": 250, "log10_per_second": {"r²SCAN+rVV10": -1.9, "HSE06-D3(BJ)": -6.4, "rev-vdW-DF2": -0.8, "RPBE": -7.3}, "spread_in_decades": 5.6}, {"celsius": 600, "log10_per_second": {"r²SCAN+rVV10": -0.1, "HSE06-D3(BJ)": -2.8, "rev-vdW-DF2": 0.6, "RPBE": -3.4}, "spread_in_decades": 3.4}]}, {"of": "From the path's start over the saddle. The molecule can desorb instead, so this doesn't rank gases by how readily they react. ", "rates": [{"celsius": 25, "log10_per_second": {"r²SCAN+rVV10": 0.3, "HSE06-D3(BJ)": -6.8, "rev-vdW-DF2": 2.9, "RPBE": null}, "spread_in_decades": 9.7}, {"celsius": 250, "log10_per_second": {"r²SCAN+rVV10": 5.1, "HSE06-D3(BJ)": 1.0, "rev-vdW-DF2": 6.5, "RPBE": null}, "spread_in_decades": 5.5}, {"celsius": 600, "log10_per_second": {"r²SCAN+rVV10": 7.7, "HSE06-D3(BJ)": 5.2, "rev-vdW-DF2": 8.5, "RPBE": null}, "spread_in_decades": 3.3}]}, {"of": "Backwards from the path's end over the saddle. ", "rates": [{"celsius": 25, "log10_per_second": {"r²SCAN+rVV10": -78.0, "HSE06-D3(BJ)": -83.0, "rev-vdW-DF2": -70.1, "RPBE": -70.3}, "spread_in_decades": 12.9}, {"celsius": 250, "log10_per_second": {"r²SCAN+rVV10": -39.1, "HSE06-D3(BJ)": -41.9, "rev-vdW-DF2": -34.6, "RPBE": -34.7}, "spread_in_decades": 7.3}, {"celsius": 600, "log10_per_second": {"r²SCAN+rVV10": -18.4, "HSE06-D3(BJ)": -20.1, "rev-vdW-DF2": -15.7, "RPBE": -15.7}, "spread_in_decades": 4.4}]}]}, "states": {"about": "All of these are r²SCAN+rVV10's, unless a key names another method. An atom's number is its place in the cell, and a bonded neighbour is any atom within about 1.3 times the sum of the covalent radii, which at a saddle can be a mere contact. Energies count from the surface before the step, with any arriving gas far away. An imaginary wavenumber is from DFT's curvature along a direction that the optimiser's model gave, so its size is roughly a lower limit. Stiff vibrations are the harmonic ones above 1300 cm⁻¹, of the atoms around the reacting bonds alone. A slab's gap and edges are those of the whole thin slab at its k-points, surface states and underside included, so they aren't the material's own. Those points omit Γ, so they can overstate even the slab's gap, and serve only to compare states. Where a molecule has no bound empty level, its LUMO is a state of its box. The dipole is the whole cell's, and is positive where its positive end is on top. Bader's charges are left out where their basins were doubtful, and on a slab with covalent bonds between like atoms, where their signs can mislead. Hirshfeld's are on another scale, and are usually several times smaller. ", "in_order": [{"state": "the surface before the step", "is": "a minimum", "lengths_Å": {"Si53–Ge45": 2.39}, "stiff_vibrations_per_cm": [2078, 2085, 2160], "bonded_neighbours_Å": {"Ge45": "Si53 2.39, Si37 2.40, Si40 2.44, Ge52 2.45", "Si53": "H77 1.49, Ge46 2.38, Ge45 2.39, Ge50 2.45"}, "hirshfeld_charges_e": {"Ge45": -0.01, "Si53": 0.08}, "gap_eV": {"r²SCAN+rVV10": 1.68, "HSE06-D3(BJ)": 2.07}, "band_edges_from_the_vacuum_eV": {"r²SCAN+rVV10": {"highest_filled": -5.06, "lowest_empty": -3.38}, "HSE06-D3(BJ)": {"highest_filled": -5.27, "lowest_empty": -3.2}}, "dipole_e_Å": 0.01}, {"state": "the arriving gas", "is": "a molecule of H₂O₂", "lengths_Å": {"O81–O82": 1.45}, "stiff_vibrations_per_cm": [1326, 1430, 3721, 3733], "bonded_neighbours_Å": {"O81": "H83 0.97, O82 1.45", "O82": "H84 0.97, O81 1.45"}, "hirshfeld_charges_e": {"O81": -0.16, "O82": -0.16}, "homo_lumo_gap_eV": {"r²SCAN+rVV10": 5.91, "HSE06-D3(BJ)": 7.35}}, {"state": "the path's start", "is": "a minimum", "energy_eV": -0.31, "lengths_Å": {"O81–O82": 1.45, "Si53–O81": 3.86, "Ge45–O82": 3.31, "Si53–Ge45": 2.39}, "stiff_vibrations_per_cm": [1347, 1421, 2018, 2084, 2184, 3598, 3638], "bonded_neighbours_Å": {"Ge45": "Si53 2.39, Si37 2.41, Si40 2.44, Ge52 2.45", "Si53": "H77 1.49, Ge46 2.38, Ge45 2.39, Ge50 2.45", "O81": "H83 0.97, O82 1.45", "O82": "H84 0.97, O81 1.45"}, "hirshfeld_charges_e": {"Ge45": 0.0, "Si53": 0.09, "O81": -0.15, "O82": -0.13}, "gap_eV": {"r²SCAN+rVV10": 1.67, "HSE06-D3(BJ)": 2.06}, "dipole_e_Å": -0.07}, {"state": "the saddle", "is": "a saddle", "energy_eV": 0.39, "lengths_Å": {"O81–O82": 1.74, "Si53–O81": 3.06, "Ge45–O82": 3.46, "Si53–Ge45": 2.39}, "imaginary_wavenumber_per_cm": 409, "stiff_vibrations_per_cm": [2025, 2082, 2155, 3674, 3693], "bonded_neighbours_Å": {"Ge45": "Si53 2.39, Si37 2.39, Si40 2.44, Ge52 2.45", "Si53": "H77 1.49, Ge46 2.38, Ge45 2.39, Ge50 2.44", "O81": "H83 0.97", "O82": "H84 0.97, Si48 2.04"}, "hirshfeld_charges_e": {"Ge45": 0.0, "Si53": 0.09, "O81": -0.19, "O82": -0.11}, "gap_eV": {"r²SCAN+rVV10": 0.93, "HSE06-D3(BJ)": 1.42}, "dipole_e_Å": 0.04, "other_bonds_since_the_reactants": "Si48–O82 formed"}, {"state": "the path's end", "is": "a minimum", "energy_eV": -5.01, "lengths_Å": {"O81–O82": 2.83, "Si53–O81": 3.45, "Ge45–O82": 4.24, "Si53–Ge45": 2.38}, "stiff_vibrations_per_cm": [1633, 2043, 2085, 2190, 3657, 3817], "bonded_neighbours_Å": {"Ge45": "Si53 2.38, Si37 2.41, Si40 2.43, Ge52 2.45", "Si53": "H77 1.49, Ge45 2.38, Ge46 2.39, Ge50 2.44", "O81": "H83 0.96, H84 0.97", "O82": "Si55 1.65, Si48 1.67"}, "hirshfeld_charges_e": {"Ge45": 0.0, "Si53": 0.09, "O81": -0.29, "O82": -0.28}, "gap_eV": {"r²SCAN+rVV10": 1.72, "HSE06-D3(BJ)": 2.13}, "dipole_e_Å": -0.06, "other_bonds_since_the_reactants": "Si48–O82, Si55–O82 and O81–H84 formed, and Si48–Si55 and O82–H84 parted"}]}, "structures": {"about": "Positions in Å of the reacting groups and the atoms that hold them, with the vacuum along +z. The minima and saddles are r²SCAN+rVV10's. The slab is periodic in its plane, so two bonded atoms may be printed a cell apart.", "the path's start": "Si37 8.28 5.54 12.38; Si40 11.11 2.77 12.60; Ge45 9.64 4.24 13.88; Ge46 12.35 6.98 13.93; Si48 12.53 1.29 13.84; Ge50 8.80 7.78 15.14; Ge52 7.76 3.33 15.15; Si53 10.53 6.05 15.16; Si55 11.59 -0.49 15.06; H77 10.88 5.67 16.56; O81 10.56 3.20 17.77; O82 11.05 2.76 16.48; H83 9.61 3.27 17.58; H84 11.24 1.82 16.67", "the saddle": "Si37 8.27 5.55 12.35; Si40 11.12 2.77 12.62; Ge45 9.64 4.27 13.85; Ge46 12.35 6.95 13.92; Si48 12.47 1.36 14.04; Ge50 8.79 7.81 15.11; Ge52 7.79 3.34 15.14; Si53 10.51 6.08 15.15; Si55 11.58 -0.65 15.12; H77 10.81 5.76 16.58; O81 11.21 3.40 16.45; O82 11.33 1.86 15.65; H83 10.26 3.34 16.63; H84 11.79 1.51 16.43", "the path's end": "Si37 8.27 5.53 12.36; Si40 11.12 2.82 12.56; Ge45 9.64 4.24 13.86; Ge46 12.36 6.93 13.93; Si48 12.60 1.47 13.85; Ge50 8.77 7.72 15.12; Ge52 7.78 3.32 15.16; Si53 10.53 6.03 15.16; Si55 11.40 -0.85 15.39; H77 10.86 5.68 16.57; O81 11.26 3.01 16.67; O82 11.71 0.74 15.05; H83 10.36 3.11 17.01; H84 11.29 2.12 16.31"}, "notes_on_the_results": {"doubts": ["By the path's end, Si48–Si55 and O82–H84 parted too. The search didn't ask for that, and the energies include it."]}, "run_times": ["search for the step's paths with the learned potential PET-MAD and D3(BJ), 2 runs (84 atoms): 2,790 to 4,416 s each on 16 vCPUs (AMD EPYC, Intel Xeon).", "starts for a second search with the learned potential PET-MAD and D3(BJ), 2 runs (84 atoms): 164 to 302 s each on 8 vCPUs (AMD EPYC, Intel Xeon).", "searches for saddles and their ends with a learned potential, and not DFT, 2 runs (84 atoms): 147 to 191 s each on one shared H100.", "r²SCAN+rVV10 relaxation in VASP, with the learned potential PET-MAD choosing the steps, 13 runs (80 to 84 atoms): 366 to 1,087 s each on 32 vCPUs (AMD EPYC, Intel Xeon).", "r²SCAN+rVV10 single point in VASP, after a rough start in RPBE, 16 runs (80 to 84 atoms): 217 to 1,095 s each on 32 vCPUs (AMD EPYC, Intel Xeon).", "r²SCAN+rVV10 relaxation of a molecule in VASP, with the learned potential PET-MAD choosing the steps (4 atoms): 272 s on 8 vCPUs (AMD EPYC).", "r²SCAN+rVV10 single point of a molecule in VASP, after a rough start in RPBE (4 atoms): 99 s on 8 vCPUs (AMD EPYC).", "r²SCAN+rVV10 search for saddles and their ends in VASP, with the learned potential PET-MAD choosing the steps, 2 runs (84 atoms): 7,526 to 14,641 s each on 32 vCPUs (AMD EPYC, Intel Xeon).", "search for the lowest product with the learned potential PET-MAD and D3(BJ) (84 atoms): 309 s on 16 vCPUs (AMD EPYC).", "rev-vdW-DF2 single point of a molecule in VASP, after a rough start in RPBE (4 atoms): 37 s on 8 vCPUs (AMD EPYC).", "RPBE single point of a molecule in VASP, after a rough start in RPBE (4 atoms): 22 s on 8 vCPUs (AMD EPYC).", "HSE06-D3(BJ) single point of a molecule in VASP, after a rough start in RPBE (4 atoms): 30 s on 8 vCPUs (AMD EPYC).", "rev-vdW-DF2 single point in VASP, after a rough start in RPBE, 6 runs (80 to 84 atoms): 224 to 703 s each on 16 vCPUs (AMD EPYC, Intel Xeon).", "RPBE single point in VASP, after a rough start in RPBE, 6 runs (80 to 84 atoms): 127 to 677 s each on 16 vCPUs (AMD EPYC, Intel Xeon).", "HSE06-D3(BJ) single point in VASP, after a rough start in RPBE, 6 runs (80 to 84 atoms): 606 to 5,304 s each on 32 vCPUs (AMD EPYC, Intel Xeon).", "r²SCAN+rVV10 force constants by finite differences in VASP, 6 runs (80 to 84 atoms): 6,679 to 11,239 s each on 32 vCPUs (AMD EPYC, Intel Xeon).", "r²SCAN+rVV10 force constants by finite differences in VASP (4 atoms): 442 s on 8 vCPUs (AMD EPYC).", "search for open lines to the bond with the learned potential PET-MAD and D3(BJ) (84 atoms): 829 s on 16 vCPUs (AMD EPYC).", "r²SCAN+rVV10 search for a direct attack in VASP, with the learned potential PET-MAD choosing the steps (84 atoms): 3,729 s on 32 vCPUs (AMD EPYC).", "search for an intact product with the learned potential PET-MAD and D3(BJ) (84 atoms): 280 s on 16 vCPUs (Intel Xeon)."]}